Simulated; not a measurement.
{"formula": "Mg3Ni6Si5", "space_group": "Pmmn", "property": "plasma frequency and Fermi velocity", "method": {"name": "r²SCAN", "program": "The DFT code and BoltzTraP2 26.3.1", "known_error": "In our tests on 28 metals, its plasma frequencies missed the measured ones by 13% in the median and were mostly too high, most of all in the magnets Fe and FeSn, at 1.7 and 2.6 times the measured."}, "notes": ["BoltzTraP2 interpolated the bands from 1734 irreducible k-points. The sums over the Fermi surface are at 300 K, without spin–orbit coupling. The plasma frequency is Drude's, unscreened. All electrons are taken to have one mean free path λ, which isn't calculated. Correlations that make electrons heavier are left out."], "values": {"plasma_frequency_eV": 3.61, "rms_fermi_velocity_1e5_m_per_s": 3.65, "resistivity_times_mean_free_path_1e-16_ohm_m2": 15.1, "lowest_plasma_frequency_eV": 2.75, "highest_plasma_frequency_eV": 4.74, "resistivity_times_mean_free_path_along_best_axis_1e-16_ohm_m2": 9.35, "resistivity_times_mean_free_path_along_worst_axis_1e-16_ohm_m2": 23.4}, "structure": {"origin_choice": 2, "cell": {"a": 3.839, "b": 11.654, "c": 8.116}, "sites": [["Mg", "2a", 0.25, 0.25, 0.2344], ["Mg", "4e", 0.25, 0.5589, 0.2418], ["Ni", "2b", 0.25, 0.75, 0.0263], ["Ni", "2b", 0.25, 0.75, 0.4099], ["Ni", "4e", 0.25, 0.0895, 0.9899], ["Ni", "4e", 0.25, 0.5614, 0.5772], ["Si", "2a", 0.25, 0.25, 0.8068], ["Si", "4e", 0.25, 0.1342, 0.5327], ["Si", "4e", 0.25, 0.5895, 0.8585]], "relaxed_in": "r²SCAN", "starting_structure": "a calculated one from the Alexandria database"}, "ground_state": {"method": "r²SCAN", "program": "dft", "energy_above_hull_meV_per_atom": 47, "magnetic_order": "none"}, "notes_on_the_results": {"notes": ["The plasma frequency is 4.74 eV along a, 3.00 along b and 2.75 along c, with a root mean square of 3.61. On their own k-mesh, these sums have 0.49 states per eV and atom at the Fermi level.", "The resistivity times λ is 9.35 × 10⁻¹⁶ Ω m² along a, 20.4 along b and 23.4 along c, with a harmonic mean of 15.1."]}, "run_times": {"this_property": ["r²SCAN single point with band energies, 13 runs (28 atoms, 120 k-points): from 31 s (bands at 50 k-points) to 2.9 min (bands at 320 k-points) on 16 vCPUs (Intel Xeon), summing to 19 min.", "BoltzTraP2, band interpolation and Boltzmann transport, 5 runs (28 atoms, 14 bands): from 3 s (50 irreducible k-points) to 17 s (1,734 irreducible k-points) on 4 vCPUs (Intel Xeon), summing to 33 s.", "Together these used 5.0 vCPU-hours."]}}